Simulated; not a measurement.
{"formula": "Mg3IrO6", "space_group": "R-3", "property": "pair of antisites", "of": {"defect": "Ir and Mg on each other's sites", "charge": 0}, "method": {"name": "r²SCAN supercell, relaxed in a fixed cell", "program": "dft", "known_error": "It wasn't checked against measurement; in our tests larger cells changed it by up to 0.52 eV, and may change it by more where the two atoms aren't neighbours or leave their sites."}, "notes": ["Two nearby atoms of unlike elements, from among Ir and Mg, were exchanged in a ferrimagnetic supercell of 80 atoms that repeats every 10.2 Å, and all atoms were relaxed in the fixed cell.", "Only the neutral defect was calculated, though in a crystal with a gap a charged one may cost less.", "An element's sites are numbered in the order in which the structure lists them.", "The values leave out spin–orbit coupling.", "The remaining notes are on the crystal's structure and ground state.", "With spin–orbit coupling a gap in r²SCAN is usually too narrow, so it needn't be nearer the real one than the gap without.", "The magnetic orders were compared without spin–orbit coupling, which is strong on Ir, and can change which is lowest.", "r²SCAN can choose the wrong magnetic order, or give one to a crystal that really has none."], "caution": "The crystal's structure or ground state is in some doubt; see the notes after the results.", "values": {"energy_to_exchange_two_nearby_atoms_eV": 3.71}, "structure": {"cell": {"a": 8.581, "c": 10.18}, "sites": [["Mg", "18f", 0.0423, 0.2676, 0.2072], ["Ir", "3a", 0, 0, 0], ["Ir", "3b", 0, 0, 0.5], ["O", "18f", 0.0239, 0.1867, 0.8837], ["O", "18f", 0.024, 0.2005, 0.3991]], "relaxed_in": "r²SCAN", "starting_structure": "a calculated one from the Alexandria database"}, "ground_state": {"method": "r²SCAN", "program": "dft", "energy_above_hull_meV_per_atom": 27, "magnetic_order": "ferrimagnetic"}, "notes_on_the_results": {"notes": ["The cheapest pair is Ir1–Mg (3.00 Å), whose exchange takes 3.71 eV.", "The mean distance to the atoms that were nearest to each site goes from 1.92 to 2.06 Å with Mg on Ir1's site (6 O, which end at 1.99 to 2.23 Å) and from 2.11 to 1.95 Å with Ir on Mg's site (6 O). The distances that shorten by 0.4 Å or more, to under 3.6 Å, are 1 O–O from 3.54 to 3.12 Å and 1 O–O from 3.67 to 3.25 Å.", "The exchanged atoms' moments: Ir +0.9 μB, against +1.2 on its own site. Each is counted in a sphere whose size follows the atom's shortest bond, so part of a change can come from that. The crystal's gap in r²SCAN is 0.79 eV, and the swap leaves 1.0 electrons in it, about 0.3 eV above the valence band. Its empty levels lie down to about 0.2 eV under the conduction band, and further filled levels lie up to about 0.2 eV above the valence band.", "A learned potential (PET-OMat) gave DFT its first guesses, and found no other low minimum by pushing the atoms around this pair, leaving aside any in which it goes back. Also relaxed: Ir2–Mg (3.10 Å), 0.32 eV higher.", "The remaining notes are on the crystal's structure and ground state.", "Its opposed Ir moments are equal, as in an antiferromagnet, and it counts as ferrimagnetic only because no symmetry relates their sites.", "Without a U, the gap in r²SCAN of a compound with moments on an open d shell can be several times too narrow."]}, "run_times": {"this_property": ["The learned potential PET-OMat, relaxations of a supercell with an antisite pair (80 atoms, 2 defect positions): 62 s on 16 vCPUs (Intel Xeon).", "r²SCAN relaxation in a fixed cell, 3 runs (80 atoms, 3×3×3 k-mesh, spin-polarised): from 2.3 min (5 steps) to 3.1 min (6 steps) on 16 vCPUs (AMD EPYC), summing to 8.3 min.", "r²SCAN single point, 3 runs (80 atoms, spin-polarised): from 77 s (3×3×3 k-mesh) to 3.3 min (54 k-points) on 16 vCPUs (AMD EPYC), summing to 6.0 min.", "r²SCAN single point, 2 runs (20 atoms, spin-polarised): 10 s (108 k-points) and 21 s (6×6×6 k-mesh) on 4 vCPUs (AMD EPYC 9R45).", "Together these used 4.1 vCPU-hours.", "Its runs, timed or not, include those on the perfect crystal."]}}